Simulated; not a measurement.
{"material": "amorphous SiO₂/largely crystalline HfO₂ with an oxide layer of Sm, at 3.6×10¹⁴ cations/cm²", "family": "thinner and thicker dipole layers between amorphous silica and largely crystalline hafnia", "design": {"dopant": "Sm", "codopant": null, "share": 50, "cations": 4}, "added_cations_1e14_per_cm2": {"Sm": 3.63}, "method": "Learned potentials made this structure. NEP89 quenched the two films, and PET-MAD relaxed them, and then, with every mass set to 25 u, melted the middle of the stack at 5000 K, held it at 3200 K for 4.5 ps, cooled it to 1400 K in 9 ps and then to 100 K, and relaxed it. r²SCAN in our DFT code at 500 eV (PAW, Γ point, dipole correction) then relaxed it for up to 12 steps, towards 0.12 eV/Å. Atoms tagged 0 stayed where the potentials put them, and those tagged 2 moved as one body. The undoped stacks' and crystalline oxides' values were calculated beforehand in our DFT code, with the same PAW files. A threshold shift is the vacuum step of a blank, which is the same stack with a layer of HfO₂, less this stack's. The learned potential is poor for open 4f shells, so it melted Y in place of Sm, and only the DFT relaxation tells the two apart. There Sm is trivalent, with its 4f electrons held in the core, so their levels are left out of the gap. The blank's layer has as many cations as this one. What HSE06 adds to the blank is taken from a blank with eight. No cell was tested for whether bonds still join the silica to the hafnia.", "check_against_measurements": "At this dose the method failed its check. With La, Al and Y, mean shifts from the blank were 0.165 V off, where predicting no shift gives 0.166, though the three came out in the measured order. From the stack with no layer, which wasn't the check's zero, they were 0.05 V off. The measured values were interpolated or scaled from other doses, and the other elements and quantities are unchecked at this one. No measured shift was compared for Sm.", "limits": "There is no silicon channel, gate metal or fixed charge, and the layer was put at the interface by hand. The potentials have no explicit long-range electrostatics. PET-MAD's energies favour large dipoles more than r²SCAN's do, so it probably exaggerates differences between layers. The slab's free faces can set its gap. The melt's height is fixed by an assumed volume for each oxide, which the added thickness mostly repeats.", "note": "This is one small glass. Its step scatters from glass to glass by 0.6 to 1.2 V, depending on the layer, so only the mean of many is a prediction. A state's shares are as our DFT code divides it among the atoms, and another division would give other shares.", "caution": "Some of these results are doubtful; see the notes after them.", "zero_of_the_shifts": "The blank only adds HfO₂ to HfO₂, which should shift nothing, yet its vacuum step lies 0.21 ± 0.05 V from that of the stack with no layer, for an unknown cause. So the zero of these shifts is unsure by about that much, and those from the blank were mostly more negative than the measured ones.", "threshold_shift_of_all_cells_V": {"mean": -0.344, "standard_error": 0.074, "cells": 128, "mean_from_the_stack_with_no_layer": -0.13}, "r2SCAN": {"vacuum_step_hafnia_less_silica_eV": -1.281, "slab_gap_eV": 4.24, "highest_filled_state_shares": {"Si": 0.02, "O": 0.95, "Hf": 0.01, "Sm": 0.02}, "lowest_empty_state_shares": {"Si": 0.01, "O": 0.43, "Hf": 0.49, "Sm": 0.07}, "threshold_shift_V": -0.412, "largest_force_left_eV_per_angstrom": 0.089, "dopants": {"Sm": {"effective_coordination_number": 5.55, "oxygen_bond_angstrom": 2.352, "share_of_its_oxygens_on_Si": 0.35, "share_of_its_oxygens_on_Hf": 0.7}}, "Si_O_Si_bridges": 44, "oxygens_on_one_Si": 8, "O_O_bonds": 0}, "structure_from_the_learned_potentials": {"cell_angstrom": [10.5, 10.5, 28.0], "elements": "Si Si O O O Si O Si Si O O Si O O Si O O O O O O Si O O Si Si Si Si O O O Si O O O O Si O Si O O O O O Si O O O Si O O Si O Si O O Si O O O Si O Si O O O O O Si O Si O Hf O Hf O O O O O O O O O Hf Hf Hf Hf O O O O O O O Hf Hf Hf O O O O O Hf Hf O O O O Hf O Hf O O O Hf O Hf Hf O Hf O O Hf O O O O Hf Hf Hf O Hf O O O O O Hf O Hf O O O Sm Sm O O O Sm O Sm O O", "tags": "1101001110111000010010110100001001100010000000110111110001011111001110111111111111212121212221121122212222212222121221221212122121211121211112221111111111", "positions_angstrom": [[9.761, 6.752, 11.738], [5.746, 7.52, 9.526], [6.332, 1.3, 5.211], [6.538, 5.696, 14.096], [5.314, 8.679, 8.419], [4.929, 1.329, 6.065], [5.618, 3.616, 13.082], [8.438, 4.441, 10.478], [1.014, 0.851, 12.451], [9.841, 3.925, 6.938], [7.19, 4.792, 11.459], [6.602, 0.631, 12.416], [1.255, 3.781, 11.499], [1.359, 10.039, 5.458], [8.41, 9.022, 7.405], [3.289, 8.158, 5.638], [5.456, 6.79, 6.435], [9.39, 5.736, 10.493], [3.045, 9.826, 7.651], [9.927, 9.384, 6.976], [4.523, 6.62, 10.037], [8.284, 3.799, 7.4], [3.0, 2.28, 10.261], [9.784, 0.42, 15.261], [10.483, 0.13, 6.103], [0.239, 9.701, 14.753], [7.74, 1.018, 5.986], [6.879, 6.454, 7.129], [4.402, 2.863, 6.145], [0.426, 1.409, 6.973], [0.731, 1.2, 10.889], [3.821, 6.833, 6.417], [3.861, 0.31, 5.375], [8.41, 3.803, 13.646], [9.038, 6.446, 13.118], [8.003, 7.577, 6.8], [0.567, 2.962, 7.365], [3.082, 6.84, 7.896], [1.37, 2.623, 10.347], [7.867, 2.301, 6.972], [8.279, 9.181, 8.997], [9.19, 0.723, 5.232], [6.716, 6.516, 8.748], [3.444, 5.372, 5.791], [4.472, 10.071, 8.424], [1.948, 3.514, 6.79], [7.905, 1.553, 12.904], [4.067, 10.419, 9.976], [2.856, 9.693, 6.021], [4.492, 4.938, 16.211], [9.145, 3.137, 11.169], [3.481, 5.82, 9.084], [6.616, 8.038, 10.762], [9.124, 2.642, 12.69], [8.104, 3.951, 8.992], [0.556, 2.949, 8.983], [3.469, 4.04, 6.74], [0.514, 9.98, 13.124], [7.447, 10.14, 6.767], [6.12, 0.149, 13.897], [6.967, 4.525, 13.053], [2.728, 0.833, 12.422], [1.906, 5.29, 11.655], [0.858, 6.498, 11.952], [3.98, 4.497, 8.246], [5.157, 0.792, 7.599], [2.31, 5.466, 10.084], [7.445, 10.262, 11.336], [3.761, 1.085, 11.088], [7.414, 4.981, 6.704], [7.974, 8.929, 10.578], [9.286, 8.245, 11.227], [7.633, 6.408, 18.606], [9.708, 8.462, 15.224], [7.622, 1.178, 18.699], [0.595, 10.193, 17.387], [9.265, 0.068, 18.873], [5.954, 2.627, 19.003], [2.526, 0.021, 18.736], [0.692, 7.773, 17.234], [5.844, 5.336, 18.564], [9.398, 2.586, 19.19], [2.394, 9.55, 22.78], [5.948, 7.848, 19.116], [2.392, 2.866, 21.255], [4.295, 4.578, 14.186], [5.891, 8.115, 21.26], [9.419, 9.098, 17.387], [4.142, 6.712, 20.774], [7.884, 2.471, 17.124], [9.394, 9.546, 22.785], [7.642, 9.234, 20.967], [2.391, 1.49, 22.727], [7.533, 7.72, 16.98], [5.995, 2.547, 15.442], [4.144, 0.201, 22.352], [2.336, 9.088, 17.264], [9.456, 3.842, 17.576], [2.392, 6.74, 22.73], [0.642, 9.233, 20.964], [0.645, 6.713, 20.773], [5.858, 0.033, 18.909], [0.642, 3.984, 20.962], [5.892, 2.867, 21.255], [7.643, 0.199, 22.353], [2.39, 4.298, 22.781], [7.641, 6.714, 20.774], [7.844, 5.039, 16.859], [4.141, 1.462, 20.771], [7.643, 5.45, 22.353], [0.645, 1.462, 20.769], [9.393, 2.866, 21.254], [9.373, 5.315, 18.976], [5.894, 4.295, 22.784], [2.424, 7.815, 19.121], [4.142, 5.45, 22.355], [7.644, 1.462, 20.77], [5.852, 9.087, 17.496], [0.643, 5.449, 22.352], [9.393, 6.737, 22.727], [0.662, 1.212, 18.682], [4.143, 3.984, 20.966], [2.528, 5.336, 18.487], [9.393, 8.116, 21.259], [9.285, 7.853, 19.02], [4.146, 9.236, 20.963], [9.392, 1.486, 22.723], [3.111, 3.106, 14.729], [2.394, 8.116, 21.257], [4.119, 1.227, 18.676], [0.643, 0.201, 22.351], [4.171, 7.845, 17.15], [4.135, 6.504, 18.65], [0.494, 2.497, 17.145], [5.892, 9.544, 22.789], [7.505, 10.275, 16.953], [9.393, 4.296, 22.782], [2.373, 2.537, 19.102], [5.932, 3.706, 17.133], [4.144, 2.481, 17.144], [0.715, 6.388, 18.604], [5.894, 1.484, 22.722], [7.643, 3.984, 20.965], [5.89, 6.735, 22.73], [4.31, 1.29, 15.032], [2.324, 3.757, 16.953], [4.315, 10.358, 16.785], [5.257, 1.287, 11.732], [0.416, 5.093, 16.931], [8.379, 6.556, 15.098], [3.056, 5.326, 12.793], [7.796, 1.192, 15.241], [1.789, 9.522, 15.306], [0.046, 2.03, 13.172]]}, "structure_after_r2SCAN": {"cell_angstrom": [10.5, 10.5, 28.0], "elements": "Si Si O O O Si O Si Si O O Si O O Si O O O O O O Si O O Si Si Si Si O O O Si O O O O Si O Si O O O O O Si O O O Si O O Si O Si O O Si O O O Si O Si O O O O O Si O Si O Hf O Hf O O O O O O O O O Hf Hf Hf Hf O O O O O O O Hf Hf Hf O O O O O Hf Hf O O O O Hf O Hf O O O Hf O Hf Hf O Hf O O Hf O O O O Hf Hf Hf O Hf O O O O O Hf O Hf O O O Sm Sm O O O Sm O Sm O O", "tags": "1101001110111000010010110100001001100010000000110111110001011111001110111111111111212121212221121122212222212222121221221212122121211121211112221111111111", "positions_angstrom": [[9.769, 6.762, 11.684], [5.739, 7.513, 9.527], [6.332, 1.3, 5.211], [6.484, 5.626, 14.086], [5.314, 8.679, 8.419], [4.929, 1.329, 6.065], [5.545, 3.637, 12.853], [8.44, 4.497, 10.452], [0.904, 0.838, 12.402], [9.841, 3.925, 6.938], [7.193, 4.878, 11.408], [6.5, 0.635, 12.26], [1.219, 3.795, 11.502], [1.359, 10.039, 5.458], [8.41, 9.022, 7.405], [3.289, 8.158, 5.638], [5.456, 6.79, 6.435], [9.407, 5.782, 10.409], [3.045, 9.826, 7.651], [9.927, 9.384, 6.976], [4.517, 6.615, 10.034], [8.284, 3.799, 7.4], [2.938, 2.282, 10.238], [9.608, 0.469, 15.092], [10.483, 0.13, 6.103], [0.023, 9.709, 14.665], [7.74, 1.018, 5.986], [6.879, 6.454, 7.129], [4.402, 2.863, 6.145], [0.426, 1.409, 6.973], [0.667, 1.208, 10.848], [3.821, 6.833, 6.417], [3.861, 0.31, 5.375], [8.297, 3.768, 13.63], [9.065, 6.337, 13.036], [8.003, 7.577, 6.8], [0.567, 2.962, 7.365], [3.082, 6.84, 7.896], [1.323, 2.639, 10.354], [7.867, 2.301, 6.972], [8.279, 9.181, 8.997], [9.19, 0.723, 5.232], [6.716, 6.516, 8.748], [3.444, 5.372, 5.791], [4.472, 10.071, 8.424], [1.948, 3.514, 6.79], [7.784, 1.564, 12.764], [4.0, 10.39, 9.96], [2.856, 9.693, 6.021], [4.182, 4.8, 16.167], [9.13, 3.2, 11.167], [3.478, 5.816, 9.081], [6.612, 8.012, 10.768], [9.032, 2.64, 12.656], [8.104, 3.951, 8.992], [0.556, 2.949, 8.983], [3.469, 4.04, 6.74], [0.371, 9.966, 13.036], [7.447, 10.14, 6.767], [5.962, 0.06, 13.686], [6.877, 4.536, 12.968], [2.644, 0.789, 12.385], [1.892, 5.296, 11.641], [0.872, 6.54, 11.897], [3.98, 4.497, 8.246], [5.157, 0.792, 7.599], [2.307, 5.447, 10.072], [7.362, 10.292, 11.191], [3.674, 1.074, 11.034], [7.414, 4.981, 6.704], [7.95, 8.922, 10.56], [9.252, 8.266, 11.251], [7.266, 6.141, 18.494], [9.492, 8.476, 15.117], [7.278, 0.9, 18.58], [0.261, 9.988, 17.247], [8.93, -0.205, 18.766], [5.582, 2.338, 18.885], [2.211, -0.24, 18.597], [0.374, 7.55, 17.057], [5.462, 5.07, 18.518], [9.048, 2.297, 19.056], [2.054, 9.255, 22.64], [5.611, 7.571, 18.958], [2.051, 2.571, 21.114], [4.236, 4.388, 14.132], [5.551, 7.82, 21.12], [9.093, 8.872, 17.302], [3.802, 6.416, 20.634], [7.47, 2.254, 17.045], [9.053, 9.251, 22.644], [7.301, 8.938, 20.827], [2.051, 1.195, 22.586], [7.316, 7.483, 16.902], [5.613, 2.574, 15.211], [3.804, -0.094, 22.211], [2.026, 8.876, 17.133], [9.053, 3.607, 17.48], [2.052, 6.445, 22.589], [0.302, 8.938, 20.824], [0.305, 6.417, 20.633], [5.535, -0.253, 18.786], [0.302, 3.688, 20.821], [5.552, 2.572, 21.114], [7.303, -0.096, 22.212], [2.05, 4.003, 22.641], [7.3, 6.418, 20.633], [7.412, 4.772, 16.854], [3.801, 1.167, 20.63], [7.302, 5.155, 22.213], [0.304, 1.166, 20.628], [9.052, 2.571, 21.114], [9.049, 5.042, 18.887], [5.553, 4.0, 22.643], [2.066, 7.548, 18.981], [3.802, 5.155, 22.215], [7.303, 1.167, 20.63], [5.549, 8.834, 17.358], [0.303, 5.154, 22.212], [9.052, 6.442, 22.587], [0.343, 0.996, 18.546], [3.802, 3.689, 20.826], [2.096, 5.116, 18.249], [9.052, 7.821, 21.118], [9.019, 7.568, 18.904], [3.805, 8.941, 20.823], [9.052, 1.191, 22.583], [2.885, 2.987, 14.497], [2.053, 7.821, 21.117], [3.794, 0.985, 18.52], [0.303, -0.094, 22.21], [3.832, 7.622, 17.025], [3.759, 6.233, 18.479], [0.117, 2.32, 17.036], [5.551, 9.249, 22.648], [7.206, 10.044, 16.821], [9.053, 4.001, 22.641], [2.045, 2.263, 18.956], [5.572, 3.499, 17.055], [3.798, 2.234, 16.966], [0.329, 6.186, 18.461], [5.553, 1.189, 22.581], [7.303, 3.689, 20.824], [5.549, 6.44, 22.589], [3.966, 1.034, 14.798], [1.949, 3.573, 16.625], [4.05, 10.128, 16.66], [5.169, 1.335, 11.623], [-0.188, 4.978, 16.611], [8.528, 6.254, 15.107], [3.026, 5.302, 12.792], [7.533, 1.072, 15.106], [1.585, 9.526, 15.209], [-0.036, 2.032, 13.123]]}, "notes_on_the_results": {"known_limit": "Where our DFT code holds a lanthanide's 4f shell in the core, it uses pslibrary's PAW files with an added f projector. That projector was set by agreement with VASP, so a repeat in VASP isn't wholly independent. "}, "run_times": ["melt and quench of 2 cells with the learned potential PET-MAD, 64 runs (154 atoms): 2,962 to 6,970 s each on 4 vCPUs (AMD EPYC).", "r²SCAN relaxation in our DFT code, 128 runs (154 atoms): 125 to 928 s each on 16 vCPUs (AMD EPYC, Intel Xeon).", "HSE06 single point in our DFT code, 4 runs (154 atoms): 391 to 704 s each on 16 vCPUs (AMD EPYC, Intel Xeon)."]}